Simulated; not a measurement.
{"formula": "InCr(BF4)F2", "space_group": "P1", "property": "surface energy and band edges", "of": {"face": "(0 0 1)", "terminations": ["half a plane of In, with F at 1.45 Å beneath it as cut", "half a plane of In, with F at 0.70 Å beneath it as cut"]}, "method": {"name": "r²SCAN+U (U = 1 eV on Cr) on a slab", "program": "dft"}, "notes": ["The cut leaves half of one plane on each side, and a face that ends in a whole plane can have very different values.", "The slab's two sides differ, so its energy and stress are their means, and any pair of numbers is in the order of the terminations.", "With a U, the d or f electrons at a face may have several states, and no other was sought.", "The slab is bare and stoichiometric. A learned potential (PET-OMat) chose its cut.", "The remaining notes are on the crystal's structure and ground state.", "In our tests on five chlorides and bromides, the gap in r²SCAN with a U was up to 1.5 eV too narrow. We have tested no fluoride, whose gap may be several eV too narrow.", "r²SCAN+U can choose the wrong magnetic order, or give one to a crystal that really has none."], "caution": "Some of these results are doubtful; see the notes after them.", "structure": {"cell": {"a": 4.822, "b": 5.489, "c": 5.922, "alpha": 96.1, "beta": 100.01, "gamma": 104.5}, "sites": [["In", "1a", 0, 0, 0], ["Cr", "1a", 0.2692, 0.7944, 0.6004], ["B", "1a", 0.6797, 0.3293, 0.461], ["F", "1a", 0.0164, 0.8353, 0.3279], ["F", "1a", 0.459, 0.4487, 0.4368], ["F", "1a", 0.5255, 0.7656, 0.8785], ["F", "1a", 0.5902, 0.1038, 0.5623], ["F", "1a", 0.7515, 0.2659, 0.2523], ["F", "1a", 0.9331, 0.4835, 0.6244]], "relaxed_in": "r²SCAN+U (U = 1 eV on Cr)", "starting_structure": "a calculated one from the Alexandria database", "slab": {"atoms": 54, "thickness_A": 17.3, "surface_cell": {"a": 6.33, "b": 8.16, "gamma": 82.4}}}, "values": {"mean_surface_energy_J_per_m2": null, "ionisation_energy_eV": null, "electron_affinity_eV": null}, "ground_state": {"method": "r²SCAN+U", "program": "dft", "energy_above_hull_meV_per_atom": 92, "magnetic_order": "ferromagnetic", "kind_of_order_is_decided_in_this_method": false}, "notes_on_the_results": {"notes": ["As cut, the slab has an electric field inside, from a polar cut or from charge that passes between its sides, and it wasn't relaxed. Another termination of this face needn't have one. Such a field tilts a slab's levels, and makes its energy depend on its thickness. So its figures are unreliable, and none is given as a value.", "The cut breaks 3.9 In–F (2.22 to 2.27 Å) bonds per nm², besides 2.0 In–F (2.61 Å) contacts, for the two new faces together.", "The remaining notes are on the crystal's structure and ground state.", "The lowest calculated mixture of competing phases rests on the fitted energy of Cr, with which that metal's compounds are usually off by 0.1 eV for each of its atoms, and seldom by over 0.3. Alloys and other metal-rich compounds of Cr are left out in r²SCAN+U, and one of them might lower the mixture.", "The magnetic order is undecided, since the lowest states are too close to rank with confidence.", "The gap depends on the order: in r²SCAN+U and on the same k-points, another state, with opposed spins and no net moment, has a gap that is 0.15 eV wider."], "on_the_method": {"known_error": "None applies, since it gives no value."}}, "run_times": {"this_property": ["The learned potential PET-OMat, first guess at the structure, which DFT may not use (9 atoms): 11 s on 4 vCPUs (Intel Xeon).", "The learned potential PET-OMat, screening and relaxations of candidate slabs, 6 runs (at most 96 atoms): from 1.8 min (1 face) to 7.5 min (12 faces) on 16 vCPUs (AMD EPYC), summing to 18 min.", "r²SCAN+U single point, 22 runs (spin-polarised): from 13 s (18 atoms, 60 k-points) to 18 min (54 atoms, 63 k-points, cell with vacuum) on 16 vCPUs (AMD EPYC), summing to 84 min.", "r²SCAN+U single point, 4 runs (9 atoms, spin-polarised): from 17 s (72 k-points) to 25 s (96 k-points) on 4 vCPUs (AMD EPYC), summing to 87 s.", "r²SCAN+U single point with band energies (9 atoms, 60 k-points, bands at 1 k-point, spin-polarised): 19 s on 4 vCPUs (AMD EPYC).", "HSE06 single point with band energies (9 atoms, 60 k-points, bands at 5 k-points, spin-polarised): 21 s on 16 vCPUs (AMD EPYC).", "Together these used 28 vCPU-hours.", "These runs were for 7 cuts of its faces together."]}}